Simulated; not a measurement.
{"formula": "C14H18BrNO3", "space_group": "P-1", "property": "spin–orbit splittings at the band edges", "method": {"name": "r²SCAN with spin–orbit coupling", "program": "dft", "known_error": "In our tests on 11 semiconductors with no atom heavier than tellurium, r²SCAN's split-off energies were typically 5% under the measured ones (in Carrier and Wei, arXiv:cond-mat/0403409), while its gaps are usually too narrow, and its spin splittings have had only one test against measurement (Sakano et al., arXiv:1205.3005)."}, "notes": ["The bands, and so the gap, were made self-consistent with spin–orbit coupling, with no atom moved.", "The crystal has an inversion, which with time reversal keeps every level twofold, so no band's spins are split.", "Coordinates of k are in the reciprocal axes of the conventional cell.", "The remaining notes are on the crystal's structure and ground state.", "In a crystal of molecules, the gap in r²SCAN+rVV10 was typically 35 to 45% narrower than by G₀W₀ in our tests."], "structure": {"cell": {"a": 6.687, "b": 9.94, "c": 11.245, "alpha": 87.18, "beta": 79.14, "gamma": 72.99}, "sites": [["C", "2i", 0.0275, 0.3801, 0.3891], ["C", "2i", 0.0462, 0.2664, 0.301], ["C", "2i", 0.0783, 0.3079, 0.8538], ["C", "2i", 0.0695, 0.7572, 0.88], ["C", "2i", 0.125, 0.7326, 0.0974], ["C", "2i", 0.2085, 0.8587, 0.3116], ["C", "2i", 0.2182, 0.6857, 0.9653], ["C", "2i", 0.2405, 0.9064, 0.4185], ["C", "2i", 0.3118, 0.7195, 0.2723], ["C", "2i", 0.3717, 0.8162, 0.4881], ["C", "2i", 0.4289, 0.7222, 0.9276], ["C", "2i", 0.427, 0.8694, 0.9503], ["C", "2i", 0.4466, 0.6306, 0.3441], ["C", "2i", 0.4759, 0.6782, 0.4514], ["H", "2i", -0.0163, 0.1827, 0.3442], ["H", "2i", 0.0477, 0.422, 0.8567], ["H", "2i", 0.0984, 0.4602, 0.3457], ["H", "2i", 0.0906, 0.8468, 0.1005], ["H", "2i", 0.1103, 0.3332, 0.4627], ["H", "2i", 0.1382, 0.2733, 0.7597], ["H", "2i", 0.1054, 0.9317, 0.2588], ["H", "2i", 0.1385, 0.5701, 0.5713], ["H", "2i", 0.2028, 0.2588, 0.906], ["H", "2i", 0.1636, 1.0143, 0.4474], ["H", "2i", 0.2095, 0.2212, 0.2555], ["H", "2i", 0.2541, 0.5717, 0.9565], ["H", "2i", 0.2843, 0.9464, 0.9294], ["H", "2i", 0.3514, 0.562, 0.1543], ["H", "2i", 0.4218, 0.8812, 0.0472], ["H", "2i", 0.4215, 0.3919, 0.4938], ["H", "2i", 0.4283, 0.1106, 0.0991], ["H", "2i", 0.4692, 0.4766, 0.6864], ["O", "2i", 0.0415, 0.1218, 0.109], ["O", "2i", 0.0809, 0.6714, 0.7902], ["O", "2i", 0.4097, 0.3666, 0.1176], ["N", "2i", 0.2953, 0.6684, 0.1642], ["Br", "2i", 0.4079, 0.8844, 0.6357]], "relaxed_in": "r²SCAN+rVV10", "starting_structure": "a measured one from the Crystallography Open Database"}, "values": {"r²SCAN_gap_without_the_coupling_eV": 2.61, "r²SCAN_gap_with_the_coupling_eV": 2.61, "valence_top_at": "zone-boundary point k = (0.5, 0.5, 0.5)", "conduction_bottom_at": "zone-boundary point k = (0, 0.5, 0)", "valence_spin_splitting_meV": 0, "valence_spin_splitting_coefficient_α_eV_Å": 0, "conduction_spin_splitting_meV": 0, "conduction_spin_splitting_coefficient_α_eV_Å": 0}, "ground_state": {"method": "r²SCAN+rVV10", "program": "dft", "energy_above_hull_meV_per_atom": 197, "magnetic_order": "none"}, "notes_on_the_results": {"notes": ["Without the coupling, neither edge is a threefold level that lies clear of the other bands, so no split-off energy is given.", "The remaining notes are on the crystal's structure and ground state.", "Its volume ends 9% smaller than in the measured structure from which it began. The calculation leaves out thermal and zero-point expansion."]}, "run_times": {"this_property": ["r²SCAN single point, 2 runs (74 atoms): 6 s (16 k-points) and 55 s (60 k-points) on 16 vCPUs.", "r²SCAN single point with band energies, 3 runs (74 atoms, 16 k-points): from 7 s (bands at 15 k-points) to 21 s (bands at 37 k-points) on 16 vCPUs, summing to 47 s.", "r²SCAN+SOC single point with band energies (74 atoms, 16 k-points, with a search for the band edges over many further k-points): 23 s on 16 vCPUs (AMD EPYC).", "Together these used 35 vCPU-minutes."]}}